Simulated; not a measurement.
{"formula": "Li4Ca(BO3)2", "space_group": "Pnnm", "property": "point defect", "of": {"defect": "N on O's site", "site": ["O", "4g", 0.2526, 0.8584, 0]}, "method": {"name": "r²SCAN supercell at one k-point, searched from several starting structures in PBEsol, relaxed in VASP, given its energies by single points in our DFT code, corrected for its size, and set against HSE06's band edges", "program": "VASP 6.6.1 for the supercells' structures, with our DFT code for their energies, our DFT code for the band edges and the permittivity, and pydefect 0.10.1 for the correction", "known_error": "Twenty-four acceptors' levels were 0.26 eV from measured ones on average, and mostly too deep; formation energies were 0.5 eV off for Schottky and Frenkel pairs, nearly all in halides, and a like calculation of neutral oxygen vacancies was 0.8 eV off. All those tests but the oxygen vacancies' had VASP's energies for the supercells, and not our DFT code's. The cells weren't relaxed again in our DFT code, which would usually change the energies only slightly. A capture's relaxation and emission peak are more sensitive to that."}, "notes": ["The remaining notes are on the crystal's structure and ground state.", "The gap in r²SCAN is typically 20 to 30% too narrow, by our tests."], "caution": "Some of these results are doubtful; see the notes after them.", "values": {"host_band_gap_eV": 6.68, "stable_charges": [1, 0, -1], "transition_levels": [{"charges": "+1/0", "above_valence_band_eV": 0.82, "below_conduction_band_eV": 5.86}, {"charges": "0/-1", "above_valence_band_eV": 3.2, "below_conduction_band_eV": 3.48}], "formation_energy_with_fermi_level_at_valence_band_top_eV": {"+2": null, "+1": null, "0": 2.24, "-1": 5.44}, "formation_energy_with_fermi_level_in_mid_gap_eV": 2.1, "growth_for_these_energies": {"favours_the_defect": "most", "chemical_potentials_from_elements_at_0_K_eV": {"N": -1.03, "O": -4.07}, "in_equilibrium_with": ["N₂ gas at 1000 K and 1 bar", "solid Li₃BO₃ from the Materials Project", "solid BN from the Materials Project", "solid CaO from the Materials Project"]}, "unpaired_electrons": {"+1": null, "0": 1, "-1": 0}, "capture_of_a_carrier": {"charge_before": 0, "captures": "electron", "zero_phonon_line_eV": 3.48, "relaxation_energy_eV": 1.33, "mean_phonon_energy_meV": 94, "huang_rhys_factor": 14.2, "classical_barrier_to_nonradiative_capture_eV": 0.86, "emission_peak_if_radiative_eV": 2.14, "emission_width_at_300_K_eV": 0.85}}, "structure": {"cell": {"a": 8.055, "b": 9.211, "c": 3.464}, "sites": [["Li", "4g", 0.169, 0.4523, 0], ["Li", "4g", 0.4854, 0.8019, 0], ["Ca", "2a", 0, 0, 0], ["B", "4g", 0.2274, 0.7098, 0], ["O", "4g", 0.0711, 0.6499, 0], ["O", "4g", 0.2526, 0.8584, 0], ["O", "4g", 0.3647, 0.6188, 0]], "relaxed_in": "r²SCAN", "starting_structure": "a calculated one from the Materials Project"}, "ground_state": {"method": "r²SCAN", "program": "our DFT code", "energy_above_hull_meV_per_atom": 0, "magnetic_order": "none"}, "notes_on_the_results": {"notes": ["Charges from +3 to −1 were calculated, in a supercell of 104 atoms whose images lie 10.6 Å apart. There, at one mean-value k-point, away from Γ, VASP relaxed 16 defect structures with PBEsol, and then, with r²SCAN, the best at each charge that the defect held. A relaxation stops, often at its first step in the second functional, once it is predicted to gain under 4 meV more in the first or 8 meV in the second, and that gain is counted. One that runs out of steps may have up to 50 meV left. The size correction (after Kumagai and Oba) uses a static permittivity of 5.6 to 11.6 by axis. Of three sites it is on the one that is lowest at a charge of −1, by 0.02 and 0.02 eV in PBEsol. Its other charges were started only there, and on another site its levels may differ.", "Aligned by the mean electrostatic potential, HSE06's valence-band top lies 0.86 eV below r²SCAN's, and its conduction-band bottom 0.32 eV above r²SCAN's, whose gap is 5.50 eV with the supercell's settings. Unless it is said below, a deep level stays put while those edges move, so its depth changes by that edge's shift.", "The formation energies and levels are from single points in our DFT code with r²SCAN, at the same k-point, on the structures that VASP relaxed: the perfect cell's and the defect's at charges of +2, +1, 0 and −1. The elements' energies are our DFT code's too, as the chemical potentials are. The structures, the spins, the orbitals that decide which states count and the relaxation that follows a capture are VASP's. So are r²SCAN's own gap and band edges above, and the energy by which the perfect crystal traps a carrier, which therefore compares only roughly with the energies here.", "At a charge of −1, it has 1 B at 1.40 Å and 3 Li at 1.97 to 2.00 Å, where O had 1 B at 1.38 Å and 3 Li at 1.95 to 2.04 Å. At a charge of 0, with one unpaired electron and 73% of the atoms' spin on one N, it has 1 B at 1.43 Å and 3 Li at 2.08 to 2.11 Å, where O had 1 B at 1.38 Å and 3 Li at 1.95 to 2.04 Å. At a charge of +1, it has 1 B at 1.39 Å and 3 Li at 1.96 to 2.18 Å, where O had 1 B at 1.38 Å and 3 Li at 1.95 to 2.04 Å, and lies 0.3 Å off the site.", "At a charge of 0 the defect can capture an electron from the conduction-band bottom, which frees 3.48 eV. The atoms then move, by 1.5 amu^½ Å in mass-weighted distance, and give 1.33 eV to phonons, so the emission peaks at 2.14 eV. Of that relaxation, 0.53 eV is the correction for the cell's size, mostly for the ions' polarisation beyond it. The motion and its forces are only those within the cell. By the forces that set off that motion, the phonons' mean energy is 94 meV, and so the Huang–Rhys factor is 14. That makes the band 0.83 eV wide at half its height in the cold, and 0.85 eV at 300 K. The two states' parabolas cross 0.86 eV up, which is the classical barrier to capture without light. Any error in HSE06's gap passes into these energies. Stiff modes rule the phonons' mean energy, so the Huang–Rhys factor is a lower bound. The electron is taken from its band's edge, though by this method it first traps itself in this crystal, by 0.70 eV, which would lower the zero-phonon line by as much. In our tests in GaN, this method's emission peaks were 0.15 to 0.9 eV too low.", "N₂ and O₂ are taken as no richer than at 1000 K and 1 bar, and all else is at 0 K. With the Fermi level less than 1.24 eV below the conduction-band bottom its energy is below zero, so it would form until it had pushed the Fermi level back.", "At a charge of +2, where it isn't stable, the last carriers may be the band's own, which only so small a cell holds near the defect. The level (+1/0) lies inside r²SCAN's own valence band, and would leave the gap if it moved with that edge to HSE06's. By this method, the last hole at a charge of +1 is bound hardly more deeply, if at all, than one that traps itself in the perfect crystal, which gains 1.09 eV with its self-interaction avoided. So it may belong or pass to the host, and that charge may not be stable. Only the nearest neighbours are listed, so longer bonds may be left out. HSE06 often makes so wide a gap too narrow, by a few tenths of an eV or, in the widest, by over 2 eV, so levels may lie further from one edge or both than is given, and one just inside the true gap may be missed. The edges' error also passes into the formation energies of charged states, and of those with a shallow or localised carrier.", "With two or more holes, this defect may have a lower structure than the search found, since the atoms around it can then bond or move in more ways than were tried. So the values that this is likeliest to change aren't given, and the others are for the structures that were found."]}, "run_times": {"this_property": ["Our DFT code, r²SCAN single point (26 atoms, 40 k-points): 9 s on 4 vCPUs (Intel Xeon).", "Our DFT code, HSE06 single point with band energies (26 atoms, 24 k-points, bands at 1 k-point): 60 s on 16 vCPUs (Intel Xeon).", "Our DFT code, r²SCAN single point with band energies (26 atoms, 108 k-points, bands at 4 k-points): 11 s on 4 vCPUs (Intel Xeon).", "Our DFT code, r²SCAN DFPT Γ-point phonons, permittivity and Born charges with their ground state (26 atoms, 40 k-points, further k-points of its own for the field's response): 39 s on 16 vCPUs (AMD EPYC).", "pydefect, finite-size charge corrections, 18 runs: 2 to 4 s each on 4 vCPUs, summing to 44 s.", "Our DFT code, r²SCAN single point, 5 runs (104 atoms, 1 k-point): from 18 s to 2.2 min (spin-polarised, charged cell) on 4 vCPUs (Intel Xeon), summing to 4.7 min.", "Its runs, timed or not, include those on the perfect crystal, and any on an element, but not those behind its hull of competing phases."]}}